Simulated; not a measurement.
{"title": "The residual resistivity of Ta2N (anti-CdI2 type) with H on sites of N, 12.1 for each 100 of all its sites, which is 36% of its N sites", "composition, at.%": {"Ta": 66.7, "N": 21.2, "H": 12.1}, "the perfect crystal": "Ta2N (anti-CdI2 type), P-3m1 (164)", "series": ["The residual resistivity of Ta2N (anti-CdI2 type) with H on sites of N", "The residual resistivity of Ta2N (anti-CdI2 type) with defects, about 12 for each 100 of all the crystal's sites", "The residual resistivity of nitrides with H on sites of N, about 12 for each 100 of all the crystal's sites"], "method": "The Kubo–Greenwood formula, summed by our own script on the levels and velocities of plane-wave PAW DFT in VASP 6.6.1, in r²SCAN, PBEsol and LDA, all on structures that PBEsol relaxed at 520 eV on 2×2×2 k-points. Each method has one self-consistent run on each cell, on 8 other inequivalent k-points, at 400 eV, with a Gaussian smearing of 0.1 eV and the PBE PAW datasets H, N and Ta. The runs have no spin, and no moments were tried. A periodic cell conducts perfectly by itself, so each one's conductivity, as a mean over directions, was summed with an added scattering rate η of 0.1 to 0.5 eV (a Lorentzian's half width), and fitted to 1/(ρ + aη) + cη. The result is the cells' mean ρ, and the extrapolation is our own. The atoms are at rest, so it leaves out phonons, as well as grain boundaries, surfaces, spin–orbit coupling and localisation beyond the cell.", "structures found by": "Three supercells of different shapes each had 132 Ta and 66 N sites. In each, 24 random N atoms were replaced by H. Each cell was shaken and relaxed on the learned potential PET-MAD, and PBEsol then relaxed its atoms and its cell. The disorder is frozen in, and wasn't annealed. We didn't calculate whether the crystal would hold so much, or would hold it in this form, so a real film may instead have other defects, clusters or a second phase.", "our tests": "We compared about 680 of our results with about 3 defects for each 100 sites, in PBEsol, with the dilute limit by another method and program, which they needn't match exactly. In hosts with ample carriers, about 530 defects with no spin gave a median of 0.99 times that limit, with four fifths between 0.78 and 1.22 times, and all between 0.3 and 2.5. Another 70 weak scatterers, whose limit is under 5 µΩ·cm, gave 0.8 to 2.3 times, and 34 that were run with spin 0.2 to 1.9. In semimetals and other hosts with few carriers, 46 gave 0.1 to 3.3 times. That leaves out the cases that we call unresolved and ten whose guests lay in another place, and no larger amount was compared. The functionals share these errors, so their spread is no bound on them.", "lab check": "This method narrowly passed its lab check on crystals. r²SCAN (or PBEsol, for three with moments) was off by a factor of 1.32 on average, where our limit for passing is 1.35, against the measured residual resistivities of 21 crystals with 2 to 26% of vacancies or solutes. It gave 0.6 to 1.3 times the measured value, but 3.5 times for one nitride whose perfect crystal is unstable. It put in the right order all ten pairs that differ only in amount, and whose measured values differ by over 20%. None had interstitials or exchanged atoms, and none was of NiAl, TiN, Ru, Mo, Rh or Ir.", "doubts": ["Some of these results are doubtful; see the notes after them."], "results": {"r²SCAN": {"the residual resistivity, in µΩ·cm": 129, "the same from each cell alone, µΩ·cm": [126, 124, 136], "the same from η of 0.2 to 0.6 eV, µΩ·cm": 135, "the same for the perfect crystal, which should give zero, µΩ·cm": 1.1, "states at the Fermi level, per eV and atom": 0.38, "the perfect crystal's states there": 0.37}, "PBEsol": {"the residual resistivity, in µΩ·cm": 124, "the same from each cell alone, µΩ·cm": [123, 117, 132], "the same from η of 0.2 to 0.6 eV, µΩ·cm": 130, "the same for the perfect crystal, which should give zero, µΩ·cm": 1.0, "states at the Fermi level, per eV and atom": 0.4, "the perfect crystal's states there": 0.37}, "LDA": {"the residual resistivity, in µΩ·cm": 123, "the same from each cell alone, µΩ·cm": [122, 117, 130], "the same from η of 0.2 to 0.6 eV, µΩ·cm": 128, "the same for the perfect crystal, which should give zero, µΩ·cm": 1.0, "states at the Fermi level, per eV and atom": 0.41, "the perfect crystal's states there": 0.38}}, "the methods' range, as % of their mean": 5, "the resistivity over the number of defects for each 100 of all the sites, µΩ·cm": {"r²SCAN": 11, "PBEsol": 10, "LDA": 10}, "each element's rough share of the states at the Fermi level within the atoms' spheres, in r²SCAN, %": {"Ta": 96, "N": 4, "H": 0}, "the relaxed cells, in PBEsol": {"density, g/cm³": 15.9, "the perfect crystal's density, g/cm³": 15.8, "swelling over the perfect crystal with as many sites, % by volume (unsure by 0.5 points or more)": -2.1, "the largest principal strain of any cell against the perfect crystal, at equal volumes, % (unsure by up to 2 points)": 8.0, "rms move of the atoms from their sites, Å": 0.17, "shortest and typical distance from an atom of the first element to the nearest of the second, Å": {"H–H": [2.71, 2.88], "H–N": [2.82, 2.93], "H–Ta": [1.96, 2.04], "N–N": [2.94, 2.97], "N–Ta": [2.08, 2.11], "Ta–Ta": [2.73, 2.82]}}, "the first cell": {"vectors, Å": [[5.58, -5.781, 9.69], [8.624, 10.368, -0.797], [-8.18, 7.891, 10.017]], "atoms, Å": [["H", -1.81, 2.63, 4.96], ["H", -2.18, 2.52, 9.82], ["H", -3.85, 4.89, 14.76], ["H", -5.22, 7.86, 9.84], ["H", 4.04, -3.17, 9.7], ["H", -0.43, 5.19, 4.76], ["H", -0.55, 4.83, 9.69], ["H", -0.96, 4.88, 14.61], ["H", 6.97, -3.2, 9.54], ["H", 4.13, 2.44, 4.63], ["H", 3.61, 2.01, 14.47], ["H", 2.26, 5.01, 9.54], ["H", 0.9, 7.37, 9.48], ["H", -0.75, 10.31, 9.55], ["H", 5.55, 4.91, 4.4], ["H", 5.21, 4.95, 9.36], ["H", 0.65, 12.85, 9.35], ["H", 8.19, 4.85, 9.19], ["H", 6.71, 7.42, 9.25], ["H", 6.4, 7.35, 14.13], ["H", 5.09, 10.26, 9.28], ["H", 4.88, 9.94, 14.16], ["H", 3.63, 12.78, 9.23], ["H", 11.16, 4.74, 9.01], ["N", 0.0, 0.02, 0.01], ["N", -2.36, 2.24, 14.79], ["N", -3.61, 5.13, 9.87], ["N", 2.72, -0.22, 4.77], ["N", 2.42, -0.38, 9.7], ["N", 2.19, -0.52, 14.64], ["N", 1.17, 2.48, 4.75], ["N", 0.88, 2.29, 9.7], ["N", 0.6, 2.15, 14.63], ["N", -2.2, 7.76, 9.69], ["N", -2.51, 7.56, 14.59], ["N", -3.79, 10.45, 9.67], ["N", 5.43, -0.46, 9.51], ["N", 3.86, 2.23, 9.54], ["N", 2.58, 5.08, 4.59], ["N", 2.01, 4.8, 14.46], ["N", 0.99, 7.76, 4.6], ["N", 0.48, 7.46, 14.44], ["N", -2.36, 13.03, 9.55], ["N", 8.41, -0.55, 9.36], ["N", 7.08, 2.28, 4.46], ["N", 6.87, 2.14, 9.35], ["N", 5.0, 4.69, 14.31], ["N", 3.97, 7.73, 4.46], ["N", 3.71, 7.55, 9.39], ["N", 3.44, 7.39, 14.34], ["N", 2.42, 10.37, 4.46], ["N", 2.18, 10.25, 9.39], ["N", 1.85, 10.08, 14.34], ["N", -0.93, 15.68, 9.39], ["N", 9.84, 2.06, 9.22], ["N", 8.5, 4.9, 4.29], ["N", 6.97, 7.6, 4.27], ["N", 5.38, 10.33, 4.32], ["N", 3.86, 13.02, 4.29], ["N", 3.29, 12.72, 14.16], ["N", 2.03, 15.57, 9.22], ["N", 9.95, 7.52, 4.14], ["N", 9.65, 7.35, 9.06], ["N", 8.38, 10.21, 4.11], ["N", 8.08, 10.06, 9.04], ["N", 7.84, 9.91, 13.95], ["Ta", 0.05, 1.82, 1.21], ["Ta", 1.16, 0.68, 3.56], ["Ta", -1.74, 4.44, 6.14], ["Ta", -0.78, 3.11, 8.5], ["Ta", -1.95, 4.31, 11.03], ["Ta", -0.98, 3.01, 13.4], ["Ta", -2.25, 4.07, 15.99], ["Ta", -1.22, 2.91, 18.32], ["Ta", -3.56, 6.94, 11.06], ["Ta", -2.57, 5.75, 13.38], ["Ta", 4.29, -1.1, 5.98], ["Ta", 5.29, -2.32, 8.33], ["Ta", -5.17, 9.65, 11.07], ["Ta", 4.1, 0.57, 3.37], ["Ta", 4.03, -1.24, 10.9], ["Ta", -0.46, 3.3, 3.56], ["Ta", 2.79, 1.62, 5.96], ["Ta", 3.84, 0.41, 8.32], ["Ta", 2.48, 1.44, 10.94], ["Ta", 3.58, 0.26, 13.23], ["Ta", -3.33, 7.09, 6.13], ["Ta", -2.25, 5.96, 8.48], ["Ta", 1.2, 4.25, 5.98], ["Ta", 2.29, 3.09, 8.33], ["Ta", 1.03, 4.11, 10.89], ["Ta", 2.0, 3.0, 13.27], ["Ta", 0.62, 3.95, 15.8], ["Ta", -3.83, 8.63, 8.5], ["Ta", -0.38, 6.97, 6.01], ["Ta", 0.62, 5.72, 8.3], ["Ta", -0.54, 6.94, 10.84], ["Ta", 0.36, 5.63, 13.24], ["Ta", -0.96, 6.66, 15.8], ["Ta", 0.11, 5.47, 18.18], ["Ta", -2.15, 9.61, 10.87], ["Ta", -1.11, 8.35, 13.23], ["Ta", 5.69, 1.47, 5.83], ["Ta", 6.84, 0.3, 8.13], ["Ta", 4.4, 4.34, 0.89], ["Ta", 5.49, 3.13, 3.24], ["Ta", 6.98, -1.35, 10.72], ["Ta", 2.55, 3.32, 3.37], ["Ta", 5.47, 1.37, 10.73], ["Ta", 0.92, 5.93, 3.4], ["Ta", 4.19, 4.27, 5.82], ["Ta", 5.3, 3.01, 8.16], ["Ta", 4.0, 4.06, 10.73], ["Ta", 4.92, 2.84, 13.12], ["Ta", 3.6, 3.93, 15.69], ["Ta", -0.86, 8.55, 8.28], ["Ta", 2.57, 6.88, 5.82], ["Ta", 3.6, 5.71, 8.18], ["Ta", 2.38, 6.75, 10.79], ["Ta", 3.43, 5.58, 13.1], ["Ta", 2.03, 6.59, 15.68], ["Ta", -2.39, 11.27, 8.31], ["Ta", 0.99, 9.58, 5.81], ["Ta", 2.06, 8.39, 8.2], ["Ta", 0.81, 9.49, 10.78], ["Ta", 1.88, 8.29, 13.08], ["Ta", 0.46, 9.26, 15.69], ["Ta", 1.65, 8.15, 18.02], ["Ta", -0.72, 12.22, 10.73], ["Ta", 0.27, 10.98, 13.08], ["Ta", 5.84, 6.97, 0.73], ["Ta", 6.88, 5.75, 3.1], ["Ta", 8.44, 1.26, 10.59], ["Ta", 3.96, 5.92, 3.24], ["Ta", 7.11, 4.07, 5.68], ["Ta", 8.29, 2.94, 8.0], ["Ta", 6.94, 3.95, 10.6], ["Ta", 2.38, 8.57, 3.23], ["Ta", 5.57, 6.83, 5.68], ["Ta", 6.57, 5.59, 7.99], ["Ta", 5.33, 6.71, 10.59], ["Ta", 6.4, 5.46, 12.94], ["Ta", 5.11, 6.56, 15.5], ["Ta", 0.56, 11.09, 8.19], ["Ta", 4.01, 9.52, 5.71], ["Ta", 5.06, 8.31, 7.99], ["Ta", 3.82, 9.41, 10.6], ["Ta", 4.82, 8.17, 12.94], ["Ta", 3.5, 9.23, 15.53], ["Ta", -0.96, 13.86, 8.18], ["Ta", 2.48, 12.2, 5.66], ["Ta", 3.51, 11.05, 7.98], ["Ta", 2.27, 12.06, 10.59], ["Ta", 3.24, 10.91, 12.96], ["Ta", 1.91, 11.91, 15.53], ["Ta", 11.25, 2.88, 7.86], ["Ta", 0.63, 14.78, 10.59], ["Ta", 1.72, 13.61, 12.93], ["Ta", 7.26, 9.59, 0.61], ["Ta", 8.36, 8.4, 2.88], ["Ta", 9.92, 3.89, 10.43], ["Ta", 5.38, 8.51, 3.08], ["Ta", 8.52, 6.7, 5.49], ["Ta", 9.57, 5.56, 7.84], ["Ta", 8.27, 6.54, 10.43], ["Ta", 9.39, 5.43, 12.79], ["Ta", 6.99, 9.43, 5.51], ["Ta", 7.99, 8.2, 7.86], ["Ta", 6.71, 9.26, 10.43], ["Ta", 7.77, 8.07, 12.77], ["Ta", 6.46, 9.11, 15.36], ["Ta", 1.92, 13.74, 8.01], ["Ta", 5.52, 12.18, 5.5], ["Ta", 6.44, 10.89, 7.87], ["Ta", 5.25, 12.06, 10.43], ["Ta", 6.18, 10.75, 12.78], ["Ta", 4.86, 11.85, 15.36], ["Ta", 6.05, 10.69, 17.7], ["Ta", 3.84, 14.81, 5.51], ["Ta", 4.87, 13.68, 7.86], ["Ta", 3.6, 14.71, 10.43], ["Ta", 4.71, 13.49, 12.78], ["Ta", 11.6, 6.69, 5.32], ["Ta", 12.58, 5.42, 7.71], ["Ta", -6.55, 7.05, 11.22], ["Ta", -5.47, 5.86, 13.57], ["Ta", 11.28, 6.55, 10.27], ["Ta", 6.79, 11.1, 2.94], ["Ta", 1.34, -1.04, 6.16], ["Ta", 2.39, -2.2, 8.49], ["Ta", 1.02, -1.21, 11.07], ["Ta", 2.19, -2.3, 13.41], ["Ta", -0.2, 1.65, 6.14], ["Ta", 0.83, 0.49, 8.47], ["Ta", -0.51, 1.48, 11.08], ["Ta", 0.62, 0.36, 13.4], ["Ta", -0.8, 1.33, 16.01], ["Ta", -5.19, 6.0, 8.66]]}, "notes_on_the_results": {"doubts": ["A cell changed its shape by 8%, which a film's surroundings might not allow. So it may no longer have the named structure."]}, "run_times": ["relaxations with the learned potential PET-MAD, and not DFT, 4 runs (198 atoms): 35 to 133 s each on 4 vCPUs (AMD EPYC, Intel Xeon).", "PBEsol relaxation, in VASP, 7 runs (198 atoms): 979 to 6,252 s each on 32 vCPUs (AMD EPYC, Intel Xeon).", "r²SCAN single point with optical matrix elements, in VASP, 6 runs (198 atoms): 1,182 to 2,343 s each on 32 vCPUs (AMD EPYC, Intel Xeon).", "PBEsol single point with optical matrix elements, in VASP, 6 runs (198 atoms): 949 to 1,585 s each on 32 vCPUs (AMD EPYC, Intel Xeon).", "LDA single point with optical matrix elements, in VASP, 6 runs (198 atoms): 770 to 1,474 s each on 32 vCPUs (AMD EPYC, Intel Xeon)."]}